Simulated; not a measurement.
{"material": "A free film of α (corundum, R-3c) Al2O3 with (0001) faces, 8 layers of cations thick, at its crystal's own lattice, with 1 × (H2O taken up) on each face of the cell", "series": ["A free film of α (corundum, R-3c) Al2O3 with (0001) faces, 8 layers of cations thick, at its crystal's own lattice, with both faces ended alike. What changes is the ending.", "A free film of α (corundum, R-3c) Al2O3 with (0001) faces, 8 layers of cations thick, at its crystal's own lattice, with n × (H2O taken up) on each face of the cell. What changes is the number n."], "method": "Plane-wave PAW DFT in VASP 6.6.1, with static nuclei and a 600 eV cutoff, on a neutral periodic film of Al16O26H4 with 14 Å of vacuum and a dipole correction. It was cut from the crystal's r²SCAN+rVV10 structure (indexed on a cell of 4.750, 4.750 and 12.963 Å at 90.0°, 90.0° and 120.0°), with a face of 4.750 × 4.750 Å at 60.0°. Energies are on a 3×3 k-mesh. Levels are on a 4×4 one with Γ, which can miss a band's edge, and so are HSE06's energies, as differences from r²SCAN+rVV10's. One-shot HSE06 is HSE06's energy and levels on r²SCAN+rVV10's orbitals, without self-consistency. There is no vibrational energy, substrate or electrode. The learned potential PET-MAD, with an electrostatic term of ours, relaxed 1228 arrangements of a face on 3 cuts of the crystal, with the inside held, and then 65 whole films. With its steps, r²SCAN+rVV10 relaxed 3 structures, and this is the lowest that keeps the phase. The others ended +0.01 and +0.02 eV from it. No larger cell was searched, and no other phase unless the film fell into it. Every atom was free, with no symmetry. The other functionals' values are single points on that structure and on its crystal's. By our own marks, a film keeps its phase if at most a twentieth of its middle layers' bonds break, as few are new, and as vectors they lie within 0.35 Å of the crystal's on average. A bond that moves by over 1.2 Å counts as broken.", "known_errors": ["r²SCAN+rVV10's adsorption energies of water, with no vibrations, against 10 heats measured on oxides' powders: 39% off on average (our mark is 25%), and 10 are too large in size; the changes between them are 59% off (mark 50%), and 26 of 33 go the right way. This missed our marks.", "r²SCAN+rVV10's adsorption energies of water and ammonia, with no vibrations, against 6 from thermal desorption off single faces of TiO2 and MgO: 24% off on average (our mark is 25%), and 5 are too large in size; the changes between them are 40% off (mark 50%), and 6 of 6 go the right way. This met our marks.", "r²SCAN+rVV10's surface energies with water, against 7 measured on powders: 62% off on average (our mark is 25%), and 0 are too large in size; the changes between them are 92% off (mark 50%), and 13 of 17 go the right way. This missed our marks.", "The crystals' ionisation energies in HSE06, one-shot or self-consistent, against 9 from photoemission on oxides and GaN: 7% off on average (our mark is 10%), and 3 are too large in size; the changes between them are 71% off (mark 50%), and 24 of 27 go the right way. This missed our marks.", "A search with twice the effort, from another seed, found a lower form, by over 0.02 J/m², in 3 of 34 films with an ending or moved ions that keep their phase. The largest gain was 0.09 J/m², or 8% of their mean surface energy.", "The records give the forms so found, but a film with no such start may have missed as much.", "With hydrogen on the faces, the levels depend on which of several nearly tied arrangements is lowest. In 33 of our first 94 watered films with several forms, those within 0.1 eV of each other differed by over 0.5 eV in the vacuum's step, and by up to 1.9 eV, or 30% of an ionisation energy.", "In PBEsol, Quantum ESPRESSO's energies for each area differ from VASP's by 1.1% on average, in 82 of our bare films.", "On average over the 27 of our bare Al2O3 films that had both, one-shot HSE06 differs from self-consistent HSE06 by 0.2% in the energy for each area, +0.06 eV (+0.8%) in the ionisation energy and -0.01 eV (-0.2%) in the gap."], "thickness_at_the_crystal's_density_nm": 1.73, "r²SCAN+rVV10_phase": "Of the 72 bonds that its middle has as cut, it has broken 0, and it has made 0 new. As vectors they lie 0.03 Å from the crystal's. The coordination there is 5.8. So it keeps its phase.", "energies": {"about": "The film's energy over that of its crystal and the gases, for the area of its two faces, so it's their mean. The cell takes up 2 H2O, as free molecules at 0 K.", "surface_energy_J_per_m2": {"r²SCAN+rVV10": 0.696, "r²SCAN": 0.543, "PBEsol": 0.596, "LDA": 0.565, "one-shot HSE06": 0.509, "spread_as_percent_of_the_main_value": 27}, "the_compound's_usual_phase": "α (corundum, R-3c)", "the_film's_energy_over_that_phase's_crystal_and_the_gases_meV_per_cation": {"r²SCAN+rVV10": 106.1, "r²SCAN": 82.7, "PBEsol": 90.9, "LDA": 86.2, "one-shot HSE06": 77.6}, "coverage": "5.12 × (H2O taken up) per nm²", "energy_of_the_change_from_the_bare_film_eV": {"for": "each (H2O taken up)", "r²SCAN+rVV10": -1.774, "r²SCAN": -1.677, "PBEsol": -1.532, "LDA": -1.781, "one-shot HSE06": -1.507, "methods_agree_on_the_sign": "yes"}}, "r²SCAN+rVV10_stress": {"about": "The film's stress beyond its crystal's, as the mean of its two faces. It's positive where a face would shrink, and x is along the cell's first axis.", "surface_stress_N_per_m": {"xx": -2.15, "yy": -2.22, "xy": 1.18}}, "levels_eV": {"the_top's_vacuum_over_the_bottom's": {"r²SCAN+rVV10": -0.01, "r²SCAN": -0.01, "PBEsol": -0.01, "LDA": -0.01}, "about_the_edges": "Against the vacuum beside each face. The film's own edges are its last filled and first empty levels, wherever in the film they lie. The crystal's edges are those of the bulk, placed by the mean potential at the middle layers' cations, so they leave out surface states and confinement.", "the_film's_own_edges": {"r²SCAN+rVV10": {"top": {"ionisation_energy": 7.54, "electron_affinity": 1.68}, "bottom": {"ionisation_energy": 7.55, "electron_affinity": 1.7}, "gap": 5.85}, "one-shot HSE06": {"top": {"ionisation_energy": 8.41, "electron_affinity": 1.51}, "bottom": {"ionisation_energy": 8.42, "electron_affinity": 1.52}, "gap": 6.9}}, "the_crystal's_edges": {"r²SCAN+rVV10": {"top": {"ionisation_energy": 7.8, "electron_affinity": 0.61}, "bottom": {"ionisation_energy": 7.82, "electron_affinity": 0.63}, "gap": 7.19}, "one-shot HSE06": {"top": {"ionisation_energy": 8.61, "electron_affinity": 0.48}, "bottom": {"ionisation_energy": 8.63, "electron_affinity": 0.49}, "gap": 8.14}}, "change_in_the_crystal's_ionisation_energy_from_the_bare_film_as_the_faces'_mean": {"r²SCAN+rVV10": 1.04, "one-shot HSE06": 1.04, "methods_agree_on_the_sign": "yes"}}, "r²SCAN+rVV10_structure": {"about": "Coordinations are Hoppe's effective ones, with their weighted bond lengths. An anion's charge is Bader's, with its hydrogens'. A face's anions are those down to 1.2 Å under its outer layer of cations. As cut, each layer has cations at more than one height, and the spacings are between the layers' mean heights, not between single planes.", "space_group_within_0.05_A": "P-1", "its_cut_leaves_two_like_faces": true, "the_crystal": {"coordination": 5.8, "bond_A": 1.899, "bader_charge_e": 2.52, "anions": ["6 O on 4 cations at 1.91 Å, -1.68 e"]}, "layers_of_cations_from_the_top": {"coordination": [4.8, 5.8, 5.8, 5.8, 5.8, 5.8, 5.8, 4.8], "bond_A": [1.82, 1.898, 1.899, 1.898, 1.898, 1.899, 1.898, 1.819], "bader_charge_e": [2.5, 2.52, 2.52, 2.52, 2.52, 2.52, 2.52, 2.5]}, "spacings_between_them_A": [1.995, 2.213, 2.157, 2.158, 2.157, 2.213, 1.995], "their_changes_from_the_crystal's_percent": [-7.7, 2.4, -0.1, -0.1, -0.2, 2.4, -7.7], "each_face's_anions_and_any_foreign_ones_inside": {"top": ["2 O on 3 cations at 1.80 Å, -1.66 e", "1 OH on 1 cation at 1.70 Å, -0.82 e", "1 OH on 3 cations at 1.95 Å, -0.87 e"], "bottom": ["2 O on 3 cations at 1.80 Å, -1.66 e", "1 OH on 1 cation at 1.70 Å, -0.82 e", "1 OH on 3 cations at 1.95 Å, -0.87 e"]}, "cell_A": [[4.75, 0.0, 0.0], [2.375, 4.113, 0.0], [0.0, 0.0, 35.0]], "fractional_positions": {"H": "0.9070 0.9385 0.8007; 0.4769 0.5895 0.7417; 0.5254 0.4164 0.2583; 0.0951 0.0682 0.1993", "O": "0.9796 0.0452 0.7835; 0.3408 0.6575 0.7189; 0.6502 0.9872 0.7148; 0.9756 0.3511 0.7141; 0.0301 0.6420 0.6548; 0.6357 0.3407 0.6543; 0.3376 0.0176 0.6541; 0.0010 0.3095 0.5927; 0.6949 0.0027 0.5926; 0.3057 0.6966 0.5922; 0.3616 0.9758 0.5309; 0.6680 0.3627 0.5308; 0.9737 0.6693 0.5308; 0.0286 0.3361 0.4691; 0.3344 0.6426 0.4691; 0.6408 0.0295 0.4691; 0.6966 0.3089 0.4077; 0.3074 0.0028 0.4073; 0.0013 0.6959 0.4072; 0.6646 0.9882 0.3459; 0.3666 0.6651 0.3456; 0.9721 0.3638 0.3452; 0.0265 0.6549 0.2859; 0.3520 0.0188 0.2852; 0.6613 0.3485 0.2810; 0.0217 0.9618 0.2165", "Al": "0.9655 0.0224 0.7350; 0.3268 0.3202 0.6903; 0.6767 0.6663 0.6810; 0.9988 0.0037 0.6303; 0.3354 0.3370 0.6162; 0.6674 0.6693 0.5686; 0.0015 0.0022 0.5548; 0.3344 0.3360 0.5068; 0.6680 0.6693 0.4931; 0.0009 0.0031 0.4452; 0.3349 0.3361 0.4313; 0.6669 0.6685 0.3837; 0.0034 0.0019 0.3696; 0.3255 0.3397 0.3190; 0.6754 0.6858 0.3097; 0.0366 0.9836 0.2649"}}, "run_times": ["a crystal's r²SCAN+rVV10 relaxation in VASP, with steps from PET-MAD (10 atoms): 409 s on 8 vCPUs (AMD EPYC).", "a search of the faces with the learned potential PET-MAD, 10 runs (40 to 46 atoms): 109 to 382 s each on 16 vCPUs (AMD EPYC, Intel Xeon).", "a film's r²SCAN+rVV10 relaxation in VASP, with steps from PET-MAD, 4 runs (40 to 46 atoms): 299 to 559 s each on 16 vCPUs (AMD EPYC).", "relaxations with the learned potential PET-MAD, 3 runs (40 to 46 atoms): 21 to 37 s each on 8 vCPUs (AMD EPYC).", "a film's single points in VASP, in r²SCAN+rVV10, r²SCAN, PBEsol and the LDA, with Bader's charges by critic2, 2 runs (40 to 46 atoms): 370 to 531 s each on 16 vCPUs (AMD EPYC, Intel Xeon).", "a film's one-shot HSE06 single point in VASP, after one in r²SCAN+rVV10, 2 runs (40 to 46 atoms): 547 to 729 s each on 16 vCPUs (AMD EPYC).", "a crystal's single points in VASP, in r²SCAN+rVV10, r²SCAN, PBEsol and the LDA, with Bader's charges by critic2, 2 runs (10 atoms): 139 to 185 s each on 8 vCPUs (AMD EPYC).", "a crystal's one-shot HSE06 single point in VASP, after one in r²SCAN+rVV10 (10 atoms): 135 s on 16 vCPUs (AMD EPYC).", "a crystal's one-shot HSE06 single point in VASP, after one in r²SCAN+rVV10 (10 atoms): 212 s on 8 vCPUs (AMD EPYC).", "a molecule's r²SCAN+rVV10 relaxation in VASP, and its single points in the other functionals (3 atoms): 457 s on 16 vCPUs (AMD EPYC)."]}